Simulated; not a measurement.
{"material": "amorphous La₂Si₂O₇", "defect": "Sr in place of La", "method": "These results are calculated by density functional theory, in the hybrid HSE06 unless a key names another functional. The film is modelled by 6 periodic cells, with no surface, which were chosen from 8 for a low energy, a wide gap and few dangling bonds. First the learned potential PET-MAD-S 1.6 quenched them from the melt at about 70 K/ps, with springs to keep hot anions from pairing. r²SCAN then aged each by keeping whichever of over 100 local disturbances lowered it, and r²SCAN+rVV10 relaxed it to zero stress. Plain r²SCAN then relaxed its atoms once more. Each site is a random La atom of a cell. The film only relaxes about the defect, and isn't melted or annealed with it, so an impurity that was there during growth may be bonded otherwise. Our plane-wave PAW DFT code relaxed each charge at fixed volume and spin, first in r²SCAN (500 eV) from distorted starts and from the neighbouring charges' structures, and then in HSE06 (450 eV) from the best of those, at Γ. Spin–orbit coupling and zero-point motion are left out. Charged cells have Kumagai and Oba's correction, and vertical levels that of Gake et al., both in our own code, with the film's dielectric constants from perturbation theory in r²SCAN, at Γ in one to three of its cells.", "known_error": "In our tests, mostly on vacancies, H and main-group guests in oxides and nitrides, a site's thermodynamic level in HSE06 moved by 0.05 eV in VASP at the same structures (root mean square), by 0.2 in a cell four times as large, and by 0.2 with 60% more starts, which moved a mean of six sites by 0.1. Most hardly moved, and a few by 1 eV or more. Those starts moved HSE06's vertical levels by 0.4 eV, and formation energies in both HSE06 and r²SCAN by 0.2, apart from two sites in Si₃N₄. Where we compared them, HSE06's gaps of such cells lay from about 1.5 eV under measured ones (SiO₂ and AlN) to about 1 over (Nb₂O₅), so whether a level near an edge is in a real film's gap isn't settled.", "check_against_measurements": "In HSE06, eleven vertical levels in amorphous oxides were 0.9 eV from measured absorption, photoemission and detrapping energies (root mean square), which misses our bar of 0.6, though an absorption also has the attraction that these leave out. The error in a change was 1.2 eV, against 2.1 for predicting none. HSE06's thermodynamic levels in two silicate glasses failed against redox potentials in melts: under 80% of pairs were in order, and changes were worse than predicting none. A melt compensates each charge and these cells don't, and the errors follow the defect's charge, by about 1 eV for each unit.", "definitions": "A level is the Fermi level at which two relaxed charges are equal in energy, whatever barrier lies between them. A vertical level keeps the atoms of its first charge, and has no attraction between electron and hole. Each method's edges are its own highest filled and lowest empty levels of the same cell with nothing added. They can be tail states, and they and the film's own traps can lie on the miscoordinated atoms that a fast quench leaves. U is the level at which a charge gains an electron less that at which it loses one. It is given only at sites where every carrier is on or beside the defect, and the spin on the Sr changes in both steps with no bond between anions made or broken, so its mean needn't be the difference of the mean levels. A carrier counts as spread if under about half of it lies in a sphere of 15 atoms' volume. So small a cell can't hold a shallow, hydrogen-like state. A state with no unpaired electron is spin-restricted. Each method has its own state of each charge, which is the lowest that it found, except that one with a spread carrier has to be 0.7 eV lower to count, and one with a carrier trapped elsewhere 0.5 eV. Charges that weren't tried can be lower, as the film itself can trap further carriers. A bond is any contact within 0.45 Å of the covalent radii's sum that no third atom bridges at over 80°. Formation energies have the Fermi level at the method's own valence edge, and exchange atoms with fcc Sr and double hcp La. They leave out what the glass itself gained, where undoing the defect shows a gain. If the Sr held all the change, its formal valence would be the charge plus 3. An atom's spin or share is that in its Voronoi cell.", "charges_tried": ["0", "−1"], "site": "6 of 6", "place_angstrom": [0.95, -0.21, 9.03], "bonds_of_the_La_that_was_there_in_r2scan": "O at 2.38, O at 2.48, O at 2.48, O at 2.52, O at 2.59, O at 2.66, O at 2.88, O at 3.04 Å", "the_host_cells_atoms_by_number_of_bonds_in_r2scan": {"La": {"6": 3, "7": 9, "8": 8}, "O": {"2": 5, "3": 45, "4": 20}, "Si": {"4": 20}}, "structure_before_relaxing_made_from_the_r2scan_host": {"lattice_angstrom": [[11.977, -0.311, 0.285], [-0.309, 11.547, -0.32], [0.277, -0.315, 11.584]], "positions_angstrom": {"La1": [6.48, 7.74, 9.42], "La2": [6.66, 2.02, 5.07], "La3": [6.73, 9.96, 1.28], "La4": [5.47, 8.17, 4.59], "La5": [9.79, 0.38, -0.18], "La6": [0.75, 9.2, 0.28], "La7": [9.28, 1.43, 8.03], "La8": [9.36, 7.27, 3.29], "La9": [10.35, 4.17, 1.32], "La10": [0.18, 10.12, 3.99], "La11": [3.38, 5.8, 7.99], "La12": [4.55, 1.27, 8.06], "La13": [1.19, 6.81, 2.99], "La14": [9.71, 8.81, 7.21], "La15": [10.14, 1.26, 3.69], "La16": [2.3, 3.26, 2.92], "La17": [10.43, 4.46, 5.61], "La18": [10.85, 5.68, 9.47], "La19": [4.13, 1.22, 0.53], "O20": [10.9, 0.72, 9.35], "O21": [4.3, 6.11, 5.93], "O22": [7.11, 6.42, 4.7], "O23": [6.88, 0.84, 7.22], "O24": [5.88, 3.31, 6.88], "O25": [1.76, 9.28, 9.64], "O26": [8.2, 0.31, 10.0], "O27": [4.76, 9.42, 2.6], "O28": [12.27, -0.19, 2.82], "O29": [6.24, 9.87, 10.7], "O30": [9.47, 3.77, 10.65], "O31": [1.03, 2.46, 6.84], "O32": [11.06, 7.54, 11.03], "O33": [10.6, 5.21, 3.43], "O34": [10.61, 9.65, 9.42], "O35": [6.36, 10.16, 8.28], "O36": [7.37, 7.7, 7.06], "O37": [9.0, 10.79, 2.36], "O38": [4.6, 4.47, 3.8], "O39": [3.07, 10.6, 7.9], "O40": [2.05, 1.42, 4.75], "O41": [12.03, 2.73, 4.66], "O42": [4.12, 8.09, 8.87], "O43": [1.0, 4.77, 1.53], "O44": [1.9, 1.77, 1.2], "O45": [6.54, 0.85, 1.4], "O46": [1.96, 8.95, 2.43], "O47": [4.11, 1.54, 3.18], "O48": [1.06, 5.03, 7.97], "O49": [8.48, 10.72, 6.93], "O50": [2.17, 5.01, 4.57], "O51": [11.52, 7.1, 7.72], "O52": [6.55, 3.22, 2.64], "O53": [7.26, 5.24, 10.86], "O54": [7.47, 9.0, 3.43], "O55": [11.27, 1.8, 1.48], "O56": [9.02, 2.71, 5.3], "O57": [3.42, 3.42, 8.47], "O58": [4.2, 3.59, 1.38], "O59": [4.5, 0.99, 5.71], "O60": [8.79, 9.69, -0.13], "O61": [8.8, 2.25, 1.72], "O62": [9.44, 6.7, 5.76], "O63": [9.03, 7.57, 9.39], "O64": [5.59, 0.6, 10.04], "O65": [7.43, 3.43, 8.99], "O66": [1.95, 6.67, 11.94], "O67": [12.51, -0.58, 11.76], "O68": [2.17, 8.09, 7.31], "O69": [0.2, 9.83, 6.65], "O70": [2.98, 1.52, 10.12], "O71": [0.68, 7.87, 5.06], "O72": [5.75, 5.52, 8.5], "O73": [10.85, 3.44, 7.93], "O74": [9.69, 9.52, 4.64], "O75": [3.6, 6.93, 3.56], "O76": [2.86, 10.77, 3.8], "O77": [0.92, 2.81, 9.33], "O78": [5.92, 5.64, 1.75], "O79": [5.99, 10.03, 5.71], "O80": [2.6, 4.29, 10.76], "O81": [3.07, 10.71, 0.98], "O82": [12.04, 4.78, 11.23], "O83": [7.89, 5.05, 6.98], "O84": [8.52, 6.01, 1.39], "O85": [11.41, 8.09, 2.69], "O86": [8.15, 0.09, 4.7], "O87": [11.52, 0.4, 5.7], "O88": [6.63, 7.78, 0.38], "O89": [7.19, 2.75, 11.6], "Si90": [0.62, 1.9, 5.38], "Si91": [2.9, 9.1, 8.48], "Si92": [7.22, 2.29, 1.43], "Si93": [6.64, 4.35, 7.83], "Si94": [7.87, 3.77, 10.53], "Si95": [0.68, 8.25, 6.63], "Si96": [6.78, -0.47, 9.98], "Si97": [7.84, 6.48, 6.12], "Si98": [3.25, 9.93, 2.38], "Si99": [8.46, 10.24, 3.81], "Si100": [5.3, 4.27, 2.32], "Si101": [7.05, 6.28, 0.76], "Si102": [0.5, 1.01, 1.19], "Si103": [1.53, 5.15, 11.66], "Si104": [9.93, 8.52, 10.4], "Si105": [0.46, 3.54, 7.94], "Si106": [3.66, 5.65, 4.53], "Si107": [6.85, 10.77, 6.81], "Si108": [3.55, 0.76, 4.46], "Si109": [2.51, 3.01, 9.75], "Sr110": [0.95, -0.21, 9.03]}}, "gap_in_hse06_ev": 5.77, "gap_in_r2scan_ev": 4.46, "levels": [{"charges": "0/−1", "above_valence_edge_in_hse06_ev": 1.35, "below_conduction_edge_in_hse06_ev": 4.41, "above_valence_edge_in_r2scan_ev": 0.57, "notes_on_hse06": ["Here the spin changes on the atoms beside the Sr, and hardly on the Sr itself."]}], "vertical_levels": [{"from_charge": "0", "to_charge": "−1", "above_valence_edge_in_hse06_ev": 3.25, "below_conduction_edge_in_hse06_ev": 2.52}, {"from_charge": "−1", "to_charge": "0", "above_valence_edge_in_hse06_ev": -0.2, "below_conduction_edge_in_hse06_ev": 5.97, "notes_on_hse06": ["Here it lies within the valence band."]}], "states_in_hse06": [{"charge": "0", "unpaired_electrons": 1, "carriers": "on or beside the defect", "lowest_of_the_charges_tried_at_fermi_levels": "below 1.35 eV", "formation_energy_in_r2scan_ev": 3.36, "bonds_of_the_added_Sr": "O at 2.52, O at 2.52, O at 2.56, O at 2.57, O at 2.66, O at 2.73, O at 2.86 Å", "atoms_with_most_spin": [{"atom": "O20", "spin": 0.92, "from_the_added_atom_angstrom": 2.5, "bonds": "La at 2.42, La at 2.50, Sr at 2.52 Å"}], "other_minima": [{"uncorrected_energy_over_this_in_hse06_ev": 0.55, "unpaired_electrons": 1}], "unpaired_electrons_tried_in_either_method": [1], "starts": {"HSE06": 3, "r²SCAN": 8}, "largest_force_ev_per_angstrom": 0.039, "relaxed_positions_of_atoms_that_moved_over_0.15_angstrom": {"La5": [9.75, 0.3, 0.01], "La7": [9.15, 1.52, 7.94], "O25": [1.9, 9.19, 9.72], "O28": [12.21, -0.11, 2.97], "O33": [10.44, 5.12, 3.45], "O34": [10.46, 9.77, 9.41], "O56": [9.01, 2.62, 5.52], "O67": [12.43, -0.67, 11.91], "Sr110": [1.06, -0.3, 9.12]}}, {"charge": "−1", "unpaired_electrons": 0, "lowest_of_the_charges_tried_at_fermi_levels": "above 1.35 eV", "formation_energy_in_r2scan_ev": 3.93, "correction_included_in_hse06_ev": 0.21, "bonds_of_the_added_Sr": "O at 2.52, O at 2.54, O at 2.57, O at 2.60, O at 2.68, O at 2.72, O at 3.01 Å", "unpaired_electrons_tried_in_either_method": [0], "starts": {"HSE06": 1, "r²SCAN": 8}, "largest_force_ev_per_angstrom": 0.018}]}